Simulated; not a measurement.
{"formula": "Fe7Ni2", "space_group": "P-3m1", "property": "Bader charges", "method": {"name": "r²SCAN, with Bader's analysis of the density", "program": "our DFT code", "known_error": "In our tests on over 100 crystals, our DFT code's and VASP's mean charges of an element differed by 0.01 e in the median, and by about 0.3 e at most, in perchlorates, where our DFT code's match a calculation with all the electrons."}, "notes": ["Sites are numbered by element in the order of the structure's list, and are given only where an element's atoms differ by 0.05 e or more.", "A Bader charge is not an oxidation state: in a salt it's usually smaller, and in an alloy it also counts how the atoms share the space.", "Our own script averages the atoms' charges, and gives any maximum of the density on a bond between two like atoms of a non-metal or metalloid to those atoms.", "Electrons between the atoms, as in an electride, count as an atom's unless the density has a maximum there.", "The remaining notes are on the crystal's structure and ground state.", "r²SCAN puts the magnetic metals Cr, Fe and Co too low in energy beside many of their compounds, so one that has been made can seem unstable, most of all where that element is among its competing phases.", "r²SCAN can give a metal moments that are too large, or that the real one lacks, and can choose the wrong order."], "structure": {"cell": {"a": 4.035, "c": 7.409}, "sites": [["Fe", "1a", 0, 0, 0], ["Fe", "2c", 0, 0, 0.3336], ["Fe", "2d", "1/3", "2/3", 0.1104], ["Fe", "2d", "1/3", "2/3", 0.4446], ["Ni", "2d", "1/3", "2/3", 0.7794]], "relaxed_in": "r²SCAN", "starting_structure": "a calculated one from the Open Quantum Materials Database"}, "values": {"mean_charges_e": {"Fe": 0.12, "Ni": -0.41}, "charges_of_unlike_sites_e": {"Fe1": -0.04, "Fe2": 0.16, "Fe3": 0.23, "Fe4": 0.05}, "mean_basin_volumes_Å3": {"Fe": 11.4, "Ni": 12.3}}, "ground_state": {"method": "r²SCAN", "program": "our DFT code", "energy_above_hull_meV_per_atom": 24, "magnetic_order": "ferromagnetic"}, "run_times": {"this_property": ["Our DFT code, r²SCAN single point with Bader charges (9 atoms, 1,029 k-points, spin-polarised): 32 s on 16 vCPUs (AMD EPYC)."]}}